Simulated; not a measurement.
{"formula": "P4ON6", "space_group": "Pnnm", "property": "Seebeck coefficient against doping and temperature", "of": {"carriers": "holes"}, "method": {"name": "Boltzmann equation at a constant relaxation time, on r²SCAN's bands with spin–orbit coupling", "program": "The DFT code and BoltzTraP2 26.3.1"}, "notes": ["BoltzTraP2 interpolated the bands from 319 k-points that symmetry leaves distinct, and misses further points near the edges by about 2 meV.", "Each mass is that of one parabolic band with as many holes and the same conductivity or Seebeck coefficient.", "The values without an axis are for grains of all orientations side by side.", "While one sign of carrier conducts, the coefficient depends on how the relaxation time changes with energy, and not on its length. The second set of values has scattering in proportion to the density of states, which in doped crystals missed measurements by more, nearly always falling short, and sometimes had the wrong sign.", "Doping only moves the Fermi level in the static crystal's bands, which is crude at 10²¹ per cm³. Phonon drag and polarons are left out, and whether the crystal can be so doped or so heated isn't calculated.", "The remaining notes are on the crystal's structure and ground state.", "The gap in r²SCAN is typically 20 to 30% too narrow, by our tests."], "caution": "Some of these results are doubtful; see the notes after them.", "values": {"net_doping_per_cm3": [1e+18, 1e+19, 1e+20, 1e+21], "seebeck_coefficient_microvolt_per_K": {"300 K": [755, 557, 359, 168], "600 K": [825, 627, 428, 232], "900 K": [855, 657, 458, 260]}, "seebeck_coefficient_with_scattering_by_density_of_states_microvolt_per_K": {"300 K": [726, 527, 330, 143], "600 K": [807, 608, 410, 217], "900 K": [846, 647, 449, 252]}, "seebeck_coefficient_by_axis_microvolt_per_K": {"a": {"300 K": [733, 534, 336, 139], "600 K": [809, 611, 413, 220], "900 K": [854, 655, 457, 262]}, "b": {"300 K": [760, 561, 363, 168], "600 K": [844, 645, 447, 254], "900 K": [892, 694, 496, 300]}, "c": {"300 K": [760, 561, 364, 173], "600 K": [826, 628, 429, 232], "900 K": [852, 653, 455, 255]}}, "conductivity_over_relaxation_time_1e18_per_ohm_m_s": {"300 K": [0.0093, 0.093, 0.93, 8.8], "600 K": [0.0082, 0.082, 0.81, 7.9], "900 K": [0.0073, 0.073, 0.73, 7.1]}, "conductivity_over_relaxation_time_by_axis_1e18_per_ohm_m_s": {"a": {"300 K": [0.0046, 0.046, 0.45, 3.9], "600 K": [0.0033, 0.033, 0.33, 3.1], "900 K": [0.0029, 0.029, 0.29, 2.8]}, "b": {"300 K": [0.0018, 0.018, 0.18, 1.8], "600 K": [0.0017, 0.017, 0.17, 1.7], "900 K": [0.0017, 0.017, 0.17, 1.7]}, "c": {"300 K": [0.022, 0.22, 2.2, 21], "600 K": [0.019, 0.19, 1.9, 19], "900 K": [0.017, 0.17, 1.7, 17]}}, "fermi_level_below_the_valence_band_top_eV": {"300 K": [-0.17, -0.11, -0.05, 0.02], "600 K": [-0.39, -0.27, -0.15, -0.02], "900 K": [-0.62, -0.44, -0.26, -0.08]}, "conductivity_mass_in_electron_masses": {"300 K": [3.0, 3.0, 3.0, 3.2], "600 K": [3.5, 3.5, 3.5, 3.6], "900 K": [3.8, 3.8, 3.9, 3.9]}, "seebeck_mass_in_electron_masses": {"300 K": [7.6, 7.6, 7.6, 7.2], "600 K": [6.5, 6.5, 6.5, 6.3], "900 K": [5.5, 5.5, 5.5, 5.3]}, "highest_power_factor_over_relaxation_time_1e10_W_per_m_K2_s": {"300 K": 25, "600 K": 43, "900 K": 48}, "doping_at_that_power_factor_per_cm3": {"300 K": 1e+21, "600 K": 1e+21, "900 K": 1e+21}, "seebeck_coefficient_at_that_power_factor_microvolt_per_K": {"300 K": 168, "600 K": 232, "900 K": 260}, "gap_of_these_bands_eV": 5.11}, "structure": {"cell": {"a": 6.115, "b": 6.859, "c": 6.839}, "sites": [["P", "4e", 0, 0, 0.1859], ["P", "4g", 0.2057, 0.36, 0], ["O", "2c", 0, 0.5, 0], ["N", "4g", 0.1021, 0.137, 0], ["N", "8h", 0.1754, 0.8795, 0.2986]], "relaxed_in": "r²SCAN", "starting_structure": "a calculated one from the Materials Project"}, "ground_state": {"method": "r²SCAN", "program": "dft", "energy_above_hull_meV_per_atom": 0, "magnetic_order": "none"}, "notes_on_the_results": {"notes": ["The bands have a gap of 5.11 eV, against a gap of 5.12 eV without spin–orbit coupling.", "Within 0.3 eV of their top, the valence bands have maxima at the zone-boundary point k = (0, 0, 0.5) (one valley, shared by 2 bands), at the zone-boundary point k = (0.5, 0.5, 0.5) (one valley, 0.07 eV lower) and at the zone-boundary point k = (0, 0.5, 0.5) (one valley, shared by 2 bands, 0.09 eV lower). Here k is in the reciprocal axes of the conventional cell. Valleys with a barrier of under 15 meV between them count as one.", "The highest power factor is sought among the dopings of 10¹⁷ to 10²¹ per cm³ that give the coefficient the carriers' own sign, and leave the Fermi level within 0.5 eV of the gap. At 300, 600 and 900 K it is still rising at one of those limits."], "on_the_method": {"known_error": "In our only tests with gaps over 1 eV in r²SCAN, on three oxides and TiCoSb, whose gaps reach 2.2 eV, it fell short of all 14 measured coefficients, typically by a third."}}, "run_times": {"this_property": ["r²SCAN+SOC single point with band energies, 3 runs (22 atoms, 36 k-points): from 24 s (bands at 35 k-points) to 60 s (bands at 163 k-points) on 16 vCPUs (AMD EPYC), summing to 2.4 min.", "BoltzTraP2, band interpolation and Boltzmann transport (22 atoms, 13 bands, 319 irreducible k-points): 4 s on 4 vCPUs (Intel Xeon).", "BoltzTraP2, band interpolation and search for valleys (22 atoms, 13 bands, 319 irreducible k-points): 2 s on 4 vCPUs (Intel Xeon).", "Together these used 38 vCPU-minutes."]}}